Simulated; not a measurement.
{"guest": "P", "face": "RuAl(110)", "about": "P in place of Ru, from the face inwards. That bears on whether it gathers at the face of a growing film of RuAl, or is buried in it. The face was cut from the crystal with a = 2.99 Å, with Al and Ru outermost. In r²SCAN+rVV10 a thinner clean slab has a lower magnetic state, which isn't used.", "method": "Plane-wave PAW DFT in VASP 6.6.1, with its usual datasets at 450 eV. rev-vdW-DF2 made the structures, from the proposals of the learned potential PET-MAD. RPBE, BEEF-vdW and r²SCAN+rVV10 are single points on those, with all lengths scaled to each one's own lattice. The face is an ideal one, in a small cell with no other defect, and energies are electronic unless they say otherwise. The slab is Al36Ru36, 10.6 Å thick with its lowest 24 atoms held, in a cell of 0.76 nm² by 24.1 Å. Its k-mesh is 3×3 for structures and 4×4 shifted for energies, which are extrapolated from a Gaussian smearing of 0.2 eV, and have a dipole correction. The slab's runs have no spin, and each state was tested for a magnet from one start in rev-vdW-DF2. Against rev-vdW-DF2's, lengths are +1.0% in RPBE, +0.6% in BEEF-vdW, -0.4% in r²SCAN+rVV10. The guest is counted from PH3 less 3/2 H2, in the gas, and the atom that it replaces from solid Ru, which needn't be in equilibrium with this compound.", "search": "One Ru atom was replaced in each of 3 of its planes. At each site, PET-MAD relaxed 32 starts up to 1.5 Å off the site, and DFT the lowest one or two that stayed within 2.4 Å of it and left the other atoms on theirs. Any structure in which whole planes of the film had slid was set aside, even if lower, since these values are for the unfaulted film. The guest may be lower between the atoms, on top of the face, or where a neighbour has filled the site, none of which is sought here, and nor is any barrier.", "known_errors": ["Our check against measurements, mostly quoted ones, had only lone atoms in pure metals, with no halogen and only two on a lattice site. It added the interstitials' zero-point energies. For the deepest H's energy against the enthalpy of solution in the bulk, in 14 cases (H), rev-vdW-DF2 was off by a mean 0.11 eV (24% of their mean size), and by 21% in the changes between them, which met our mark. The first figure is 42% in RPBE, 52% in BEEF-vdW and 23% in r²SCAN+rVV10. For the face's state against the deepest, beside the enthalpy of segregation, in 15 cases (C, S, Si and H), rev-vdW-DF2 was off by a mean 0.29 eV (23% of their mean size), and by 56% in the changes between them, which missed our mark. The first figure is 25% in RPBE, 25% in BEEF-vdW and 30% in r²SCAN+rVV10. Those on a lattice site were off by 0.70 eV (50%) and 0.75 eV (79%), against measurements that we had marked beforehand as weak.", "In random samples, the differences between a case's states and tops moved by a mean 0.01 eV (1% of their mean size) and at most 0.10 eV, in 174 cases, with two more k-points each way in rev-vdW-DF2. Lone atoms' formation energies then moved by a mean 0.01 eV (1% of their mean size) and at most 0.14 eV, in 171 cases. The Bader charges' grid wasn't tested.", "Our DFT code, a second code with its own datasets, differed on the energies between states and tops by a mean 0.02 eV (1% of their mean size) and at most 0.14 eV, in 122 cases, and in r²SCAN+rVV10 by a mean 0.02 eV (1% of their mean size) and at most 0.15 eV, in 122 cases. It didn't repeat the formation energies.", "On lattice sites, a larger slab moved those differences in rev-vdW-DF2 by a mean 0.11 eV (13% of their mean size) and at most 0.53 eV, in 18 cases, and the formation energies by a mean 0.09 eV (5% of their mean size) and at most 0.59 eV, in 20 cases.", "Between the atoms, a larger slab moved those differences in rev-vdW-DF2 by a mean 0.08 eV (4% of their mean size) and at most 0.37 eV, in 9 cases, and the formation energies by a mean 0.05 eV (4% of their mean size) and at most 0.20 eV, in 9 cases.", "With three times the starts, on the same potential, 1 of 119 states and 1 of 15 tops were new or over 0.05 eV lower."], "sites": [{"site_under_the_outermost_atoms_Å": 0.0, "the_guest_lies": "in the site", "formation_energy_eV": {"rev-vdW-DF2": -1.13, "RPBE": -0.47, "BEEF-vdW": -0.73, "r²SCAN+rVV10": -0.98, "range": "0.66 eV, 80% of their mean size", "signs": "agree"}, "energy_over_that_at_4.2_Å_eV": {"rev-vdW-DF2": -1.79, "RPBE": -1.62, "BEEF-vdW": -1.67, "r²SCAN+rVV10": -1.88, "range": "0.26 eV, 15% of their mean size", "signs": "agree"}, "in_rev-vdW-DF2": {"move_off_the_site_Å": 0.26, "height_over_the_clean_face's_outermost_atoms_Å": -0.2, "nearest_neighbours_Å": {"Al": [2.5, 2.64, 2.66, 2.66, 2.74, 2.83], "Ru": [2.64, 2.73, 2.74]}, "bader_charge_e": -1.15, "largest_move_of_a_film_atom_Å": 0.18, "it_and_its_neighbours_Å": "P 0.00 0.00 -0.20; Al 0.47 -1.34 -2.27; Ru 0.89 -2.47 -0.02; Al -1.64 -2.06 0.02; Al 2.60 -0.52 0.03; Al -0.59 1.66 -2.20; Ru -1.96 -0.51 -2.03; Ru 1.85 0.83 -2.04; Al 1.44 2.33 0.00; Al -2.68 0.89 0.03"}}, {"site_under_the_outermost_atoms_Å": 2.1, "the_guest_lies": "in the site", "formation_energy_eV": {"rev-vdW-DF2": -0.15, "RPBE": 0.46, "BEEF-vdW": 0.28, "r²SCAN+rVV10": 0.21, "range": "0.61 eV, 222% of their mean size", "signs": "differ"}, "energy_over_that_at_4.2_Å_eV": {"rev-vdW-DF2": -0.82, "RPBE": -0.7, "BEEF-vdW": -0.65, "r²SCAN+rVV10": -0.69, "range": "0.17 eV, 24% of their mean size", "signs": "agree"}, "in_rev-vdW-DF2": {"move_off_the_site_Å": 0.74, "height_over_the_clean_face's_outermost_atoms_Å": -1.56, "nearest_neighbours_Å": {"Ru": [2.3, 2.31, 2.39], "Al": [2.56, 2.57, 2.57]}, "bader_charge_e": -0.63, "largest_move_of_a_film_atom_Å": 0.71, "it_and_its_neighbours_Å": "P 0.00 0.00 -1.56; Ru 1.81 0.20 -0.16; Ru -1.55 -0.96 -0.13; Ru -0.78 2.21 -2.05; Al -0.43 1.31 0.60; Al -2.49 0.29 -2.14; Al 1.74 1.81 -2.14"}}, {"site_under_the_outermost_atoms_Å": 4.2, "the_guest_lies": "in the site", "formation_energy_eV": {"rev-vdW-DF2": 0.66, "RPBE": 1.16, "BEEF-vdW": 0.94, "r²SCAN+rVV10": 0.9, "range": "0.50 eV, 55% of their mean size", "signs": "agree"}, "in_rev-vdW-DF2": {"move_off_the_site_Å": 0.53, "height_over_the_clean_face's_outermost_atoms_Å": -3.82, "nearest_neighbours_Å": {"Al": [2.44, 2.59, 2.6, 2.65, 2.82, 2.84, 2.89], "Ru": [2.53, 2.55, 2.55]}, "bader_charge_e": -1.04, "largest_move_of_a_film_atom_Å": 0.38, "it_and_its_neighbours_Å": "P 0.00 0.00 -3.82; Al 0.45 -1.30 -1.81; Ru 0.84 -2.36 -4.15; Ru -1.94 -0.37 -2.21; Ru 1.75 0.92 -2.20; Al -1.68 -1.93 -4.23; Al 2.54 -0.43 -4.24; Al -0.65 1.85 -2.03; Al 0.39 -1.10 -6.38; Al 1.35 2.46 -4.22; Al -2.66 1.07 -4.23"}}], "run_times": ["rev-vdW-DF2 single points on a crystal at several volumes in VASP, 2 runs (2 atoms): 370 to 379 s each on 16 vCPUs (AMD EPYC).", "RPBE single points on a crystal at several volumes in VASP, 2 runs (2 atoms): 29 to 45 s each on 16 vCPUs (AMD EPYC).", "BEEF-vdW single points on a crystal at several volumes in VASP, 2 runs (2 atoms): 378 to 384 s each on 16 vCPUs (AMD EPYC).", "r²SCAN+rVV10 single points on a crystal at several volumes in VASP, 2 runs (2 atoms): 96 to 132 s each on 16 vCPUs (AMD EPYC).", "a search with the learned potential PET-MAD, 4 runs (72 atoms): 50 to 73 s each on 16 vCPUs (AMD EPYC).", "rev-vdW-DF2 relaxation of a slab in VASP, with the learned potential PET-MAD choosing the steps, 6 runs (72 atoms): 670 to 5,673 s each on 16 vCPUs (AMD EPYC, Intel Xeon).", "rev-vdW-DF2 single point on a slab in VASP, with Bader's charges by critic2, 4 runs (72 atoms): 638 to 994 s each on 16 vCPUs (AMD EPYC, Intel Xeon).", "RPBE, BEEF-vdW and r²SCAN+rVV10 single points on a slab in VASP, 4 runs (72 atoms): 2,503 to 4,983 s each on 16 vCPUs (AMD EPYC, Intel Xeon).", "rev-vdW-DF2 test for spin in VASP, 4 runs (72 atoms): 2,067 to 5,193 s each on 16 vCPUs (AMD EPYC, Intel Xeon).", "rev-vdW-DF2 relaxation of a molecule, and its single points in four functionals, in VASP, 2 runs (2 to 4 atoms): 132 to 197 s each on 16 vCPUs (AMD EPYC)."]}